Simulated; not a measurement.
{"series": "Pt in place of Co at the dislocations of Co", "what_changes": "the dislocation", "about": "These values are gathered from the members' own records, and the series may have further members that aren't given here. A pair of members is compared in the methods that have both. The methods disagree on it if two put it in opposite orders, each by more than any stated margin, and it's otherwise too close to tell if one is within that margin. Signs are counted likewise. A percentage is null where the mean size is within the margin. Agreement between methods doesn't show that they're right.", "quantities": [{"quantity": "the binding energy at the best place found, in eV (positive for attraction)", "methods_and_checks": ["Plane-wave PAW DFT, on periodic arrays of dislocations 1 to 4 nm apart. PBEsol relaxed the structures, or RPBE those of Fe, Co and Ni, and the other methods are single points. This kind of calculation narrowly missed its check against measurements. r²SCAN gave 9 of 13 bindings within a factor of 1.5 (median error 18%), while H in Al, N in Fe, O in Ta and Ag in Al were 36 to 70% too weak. Differences between like cases had 13 of 16 signs right, but a median error of 53%, where 50% was allowed. That covers only the hosts Al, Fe, Ni, Cu, Ag, Ta and W."], "members": [{"member": "basal ⟨a⟩ edge dislocation", "note": "Its record lists doubts.", "r²SCAN": 0.15}, {"member": "prismatic ⟨a⟩ edge dislocation", "note": "Its record lists doubts."}]}]}